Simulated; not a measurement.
{"formula": "Mg4P6N12Se", "space_group": "I-43m", "property": "second-order optical susceptibility", "method": {"name": "r²SCAN perturbation theory to third order, for the electrons at low frequency with the ions held", "program": "The DFT code, with our own scripts for the figures over directions", "known_error": "In our tests on 17 crystals with gaps over 1.5 eV in r²SCAN, a main entry was typically 15% from the one measured with infrared light and at worst 3 times it, in NaNO₂, and small entries were far rougher."}, "notes": ["The response has local fields but no excitons, and keeps r²SCAN's own gap, which is about 5.6 eV on its k-mesh, though a mesh can miss the band edges.", "d is half of χ⁽²⁾, in Voigt's notation with x, y and z along a, b and c. Symmetry, and Kleinman's at low frequency, gives the entries that aren't listed, and all change sign in the inverted crystal.", "A powder's d is Kurtz and Perry's root mean square over orientations, which ignores phase matching. The largest d is a size, without its sign.", "Miller's ratio is the powder's d over the cube of the mean linear susceptibility.", "A direction in square brackets is a lattice vector's.", "The remaining notes are on the crystal's structure and ground state.", "The gap in r²SCAN is typically 20 to 30% too narrow, by our tests."], "values": {"powder_d_pm_per_V": 2.25, "largest_d_with_pump_and_harmonic_polarised_alike_pm_per_V": 3.08, "light_polarised_for_that_d": "along [111]", "d_pm_per_V": {"d14": 2.66}, "refractive_index": 1.937, "miller_ratio_pm_per_V": 0.108}, "structure": {"cell": {"a": 8.331}, "sites": [["Mg", "8c", 0.177, 0.177, 0.177], ["P", "12d", 0.25, 0.5, 0], ["N", "24g", 0.1436, 0.1436, 0.4202], ["Se", "2a", 0, 0, 0]], "relaxed_in": "r²SCAN", "starting_structure": "a guess, made by putting other elements into another crystal's structure, and relaxing or resizing it with learned potentials"}, "ground_state": {"method": "r²SCAN", "program": "dft", "energy_above_hull_meV_per_atom": 0, "magnetic_order": "none"}, "run_times": {"this_property": ["r²SCAN DFPT Raman tensors and χ⁽²⁾ with their ground state (23 atoms, 3×3×3 k-mesh, further k-points of its own for the field's response): 42 s on 16 vCPUs (AMD EPYC)."]}}